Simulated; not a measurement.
{"formula": "K3AlF6", "space_group": "I4/m", "property": "relaxed structure and formation energy", "method": {"name": "r²SCAN", "program": "dft", "known_error": "On oxides and halides in our tests, it missed measured formation enthalpies by 0.07 eV per atom and volumes by 1% on average. Its competing phases and elements may have used any of our builds. Put on one zero, their energies agreed within 0.13 meV per atom in nine of ten, but about one magnetic run in fifty ended in another state."}, "notes": ["A learned potential took the relaxation's first steps, and DFT finished it. No distortion of lower symmetry was looked for, except any that an order of spins or orbitals brings, so the crystal may be unstable against one.", "The hull is built from a list of measured and predicted phases of these elements, in the same method. Most of those were relaxed by a learned potential and then loosely by DFT, which in a few left the potential's cell as it was.", "A label such as K1 counts that element's sites, in the structure's order.", "The formation energy is relative to bcc K, fcc Al and F₂ molecules.", "The gap of a halide in r²SCAN is typically 25 to 35% too narrow, by our tests."], "structure": {"cell": {"a": 13.263, "c": 8.573}, "sites": [["K", "2a", 0, 0, 0], ["K", "4d", 0, 0.5, 0.25], ["K", "8h", 0.2373, 0.4108, 0], ["K", "16i", 0.1044, 0.2172, 0.228], ["Al", "2b", 0, 0, 0.5], ["Al", "8h", 0.0925, 0.696, 0], ["F", "4e", 0, 0, 0.2908], ["F", "8h", 0.0364, 0.3529, 0], ["F", "8h", 0.0405, 0.8208, 0], ["F", "8h", 0.1416, 0.571, 0], ["F", "8h", 0.2195, 0.7495, 0], ["F", "8h", 0.3763, 0.5619, 0], ["F", "16i", 0.0938, 0.6976, 0.2125]], "relaxed_in": "r²SCAN", "before_relaxation": {"source": "a calculated one from the Materials Project", "space_group": "I4/m", "cell": {"a": 13.239, "c": 8.56}, "sites": [["K", "2a", 0, 0, 0], ["K", "4d", 0, 0.5, 0.25], ["K", "8h", 0.2368, 0.412, 0], ["K", "16i", 0.1064, 0.2148, 0.226], ["Al", "2b", 0, 0, 0.5], ["Al", "8h", 0.0927, 0.6957, 0], ["F", "4e", 0, 0, 0.2902], ["F", "8h", 0.0385, 0.3467, 0], ["F", "8h", 0.0479, 0.8236, 0], ["F", "8h", 0.1353, 0.5682, 0], ["F", "8h", 0.2222, 0.7432, 0], ["F", "8h", 0.3762, 0.5618, 0], ["F", "16i", 0.0942, 0.6976, 0.2126]]}}, "values": {"formation_energy_eV_per_atom": -3.438, "energy_above_hull_meV_per_atom": 0, "cohesive_energy_eV_per_atom": 4.58, "band_gap_eV": 7.6, "gap_is_direct": true, "least_direct_gap_eV": 7.6, "density_g_per_cm3": 2.84, "volume_Å3_per_atom": 15.08, "magnetic_order": "none", "dimensions_of_bonding": 3, "is_polar": false, "nearest_neighbours_Å": {"Al–F": 1.78, "K–F": 2.44}, "neighbours": {"K1": "6 F (4 at 2.44 and 2 at 2.49 Å) [KF₆ octahedron]", "K2": "12 F (4 at 2.92, 4 at 2.94 and 4 at 3.00 Å) [KF₁₂ cuboctahedron]", "K3": "7 F at 2.48 to 2.77 Å [distorted KF₇ pentagonal bipyramid]", "K4": "11 F at 2.70 to 3.24 Å", "Al1 and Al2": "6 F at 1.78 to 1.83 Å [AlF₆ octahedron]", "F1 and F4": "1 Al at 1.78 to 1.79 Å and 5 K (1 at 2.48 to 2.49 and 4 at 3.00 to 3.24 Å)", "F2": "1 Al at 1.83 Å and 5 K (1 at 2.77, 2 at 2.81 and 2 at 2.94 Å)", "F3": "1 Al at 1.79 Å and 5 K (1 at 2.44, 2 at 2.79 and 2 at 3.21 Å)", "F5": "1 Al at 1.83 Å and 5 K (1 at 2.54, 2 at 2.75 and 2 at 3.14 Å)", "F6": "1 Al at 1.83 Å and 4 K (3 at 2.70 and 1 at 2.72 Å)", "F7": "1 Al at 1.82 Å and 5 K (1 at 2.52 and 4 at 2.84 to 3.10 Å)"}, "shortest_distances_of_other_pairs_Å": {"K–Al": 3.46, "K–K": 3.52}, "lowest_mixture_of_other_formulas": [{"formula": "K2AlF5", "space_group": "Pnma", "share_of_atoms": 0.8, "formation_energy_eV_per_atom": -3.531, "structure_is_by_analogy": true}, {"formula": "KF", "space_group": "Fm-3m", "share_of_atoms": 0.2, "formation_energy_eV_per_atom": -2.929, "structure_is_from": "the Materials Project"}], "energy_above_that_mixture_meV_per_atom": -28}, "measured": ["Measured on K3AlF6 (I41/a): formation enthalpy -3358.1 kJ/mol.", "Measured on K3AlF6 (I41/a): formation enthalpy -3326.3 kJ/mol (298 K)."], "notes_on_the_results": {"notes": ["Another structure of this formula, one built by analogy with a form of Na₃AlF₆, in space group P2_1/c, lies 3 meV per atom above the crystal, which counts as a tie, and its volume is about 2% larger.", "The relaxed crystal is itself among the listed phases, one from the Materials Project, and the Materials Project or the COD lists a sample in its space group.", "No moments survive from a start with parallel spins.", "The band gap is direct, at Γ."]}, "run_times": {"relaxation_and_ground_state": ["The learned potential PET-MAD, first guess at the structure, which DFT may not use (50 atoms): 13 s on 4 vCPUs (Intel Xeon).", "r²SCAN single point, 2 runs (50 atoms): 13 s (48 k-points) and 20 s (3×3×3 k-mesh, spin-polarised) on 16 vCPUs (AMD EPYC).", "r²SCAN relaxation (50 atoms, 3×3×3 k-mesh, 6 steps): 13 s on 16 vCPUs (AMD EPYC).", "r²SCAN single point with band energies, 2 runs (50 atoms, 3×3×3 k-mesh): 8 s (bands at 3 k-points) and 21 s (bands at 26 k-points) on 16 vCPUs.", "Together these used 21 vCPU-minutes."]}}